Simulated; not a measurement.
{"formula": "VP4O12", "space_group": "P2_1", "property": "electric field gradients and quadrupole couplings", "method": {"name": "r²SCAN+U (U = 1 eV on V)", "program": "dft", "known_error": "In our tests on 74 crystals, none a known magnet or with a U, 83 quadrupole couplings lay typically 10% from the measured ones, but small ones can be far off, and in four salts with nearly degenerate d orbitals Fe's Mössbauer splittings were mostly 1.6 to 3 times too large."}, "notes": ["The gradients are for atoms at rest. Vzz is the tensor's principal value of largest size. A coupling is the size of eQVzz/h, for the isotope's tabulated quadrupole moment Q (Stone, IAEA, INDC(NDS)-0833, 2021). A site's number counts its element's sites in the structure's order.", "The gradients are those of the magnetic state, whose order, uneven filling of the orbitals or slight distortion can give a site a gradient or an asymmetry that the structure's symmetry forbids. Where it makes a site's atoms differ, the largest is given. An NQR line leaves out the hyperfine field of that order, which would split it.", "The remaining notes are on the crystal's structure and ground state.", "r²SCAN+U can choose the wrong magnetic order, or give one to a crystal that really has none.", "A U can give moments to a compound with one d electron that really has none, as it does the metal SrVO₃, and VO₂, whose ions really pair."], "caution": "The crystal's structure or ground state is in some doubt; see the notes after the results.", "values": {"sites": {"V": {"Vzz_1e21_V_per_m2": 4.2, "asymmetry": 0.32, "Vzz_axis": "at 14° to its shortest bond (to O)", "isotope": "51V", "quadrupole_coupling_size_MHz": 5.28, "highest_NQR_line_MHz": 1.12}, "P1": {"Vzz_1e21_V_per_m2": -7.85, "asymmetry": 0.42}, "P2": {"Vzz_1e21_V_per_m2": -8.48, "asymmetry": 0.29}, "P3": {"Vzz_1e21_V_per_m2": -5.75, "asymmetry": 0.53}, "P4": {"Vzz_1e21_V_per_m2": -5.54, "asymmetry": 0.77}, "O1": {"Vzz_1e21_V_per_m2": 6.72, "asymmetry": 0.06, "isotope": "17O", "quadrupole_coupling_size_MHz": 4.16, "highest_NQR_line_MHz": 1.25}, "O2": {"Vzz_1e21_V_per_m2": 8.73, "asymmetry": 0.25, "isotope": "17O", "quadrupole_coupling_size_MHz": 5.41, "highest_NQR_line_MHz": 1.6}, "O3": {"Vzz_1e21_V_per_m2": 9.37, "asymmetry": 0.16, "isotope": "17O", "quadrupole_coupling_size_MHz": 5.8, "highest_NQR_line_MHz": 1.73}, "O4": {"Vzz_1e21_V_per_m2": 9.55, "asymmetry": 0.22, "isotope": "17O", "quadrupole_coupling_size_MHz": 5.91, "highest_NQR_line_MHz": 1.76}, "O5": {"Vzz_1e21_V_per_m2": 9.62, "asymmetry": 0.19, "isotope": "17O", "quadrupole_coupling_size_MHz": 5.96, "highest_NQR_line_MHz": 1.77}, "O6": {"Vzz_1e21_V_per_m2": 9.92, "asymmetry": 0.34, "isotope": "17O", "quadrupole_coupling_size_MHz": 6.14, "highest_NQR_line_MHz": 1.8}, "O7": {"Vzz_1e21_V_per_m2": 9.97, "asymmetry": 0.31, "isotope": "17O", "quadrupole_coupling_size_MHz": 6.17, "highest_NQR_line_MHz": 1.82}, "O8": {"Vzz_1e21_V_per_m2": 6.75, "asymmetry": 0.12, "isotope": "17O", "quadrupole_coupling_size_MHz": 4.18, "highest_NQR_line_MHz": 1.25}, "O9": {"Vzz_1e21_V_per_m2": 13.7, "asymmetry": 0.3, "isotope": "17O", "quadrupole_coupling_size_MHz": 8.48, "highest_NQR_line_MHz": 2.5}, "O10": {"Vzz_1e21_V_per_m2": 14.9, "asymmetry": 0.2, "isotope": "17O", "quadrupole_coupling_size_MHz": 9.24, "highest_NQR_line_MHz": 2.75}, "O11": {"Vzz_1e21_V_per_m2": 13.7, "asymmetry": 0.37, "isotope": "17O", "quadrupole_coupling_size_MHz": 8.47, "highest_NQR_line_MHz": 2.48}, "O12": {"Vzz_1e21_V_per_m2": 12.9, "asymmetry": 0.53, "isotope": "17O", "quadrupole_coupling_size_MHz": 8.02, "highest_NQR_line_MHz": 2.29}}}, "structure": {"cell": {"a": 5.126, "b": 13.47, "c": 7.275, "beta": 101.19}, "sites": [["V", "2a", 0.0034, -0.0005, 0.0054], ["P", "2a", 0.2811, 0.5947, 0.3723], ["P", "2a", 0.3802, 0.9479, 0.4038], ["P", "2a", 0.4745, 0.3623, 0.9333], ["P", "2a", 0.48, 0.138, 0.9419], ["O", "2a", 0.1315, 0.6823, 0.4038], ["O", "2a", 0.1327, 0.5118, 0.2455], ["O", "2a", 0.1442, 0.9887, 0.2601], ["O", "2a", 0.2057, 0.3776, 0.9803], ["O", "2a", 0.2133, 0.1223, 0.9916], ["O", "2a", 0.2932, 0.5802, 0.9457], ["O", "2a", 0.302, 0.9233, 0.9603], ["O", "2a", 0.3324, 0.9008, 0.5728], ["O", "2a", 0.4224, 0.542, 0.5594], ["O", "2a", 0.4411, 0.7509, 0.0285], ["O", "2a", 0.4596, 0.3773, 0.7161], ["O", "2a", 0.4666, 0.1186, 0.7266]], "relaxed_in": "r²SCAN+U (U = 1 eV on V)", "starting_structure": "a calculated one from the Alexandria database"}, "ground_state": {"method": "r²SCAN+U", "program": "dft", "energy_above_hull_meV_per_atom": 20, "magnetic_order": "ferromagnetic", "kind_of_order_is_decided_in_this_method": false}, "notes_on_the_results": {"notes": ["By Löwdin's projections, V's d orbitals hold 3.03 electrons, and dxy + dx²−y² − (dxz + dyz)/2 − dz² is +0.52, with z along the axis of Vzz. These counts move charge from anions to cations, so they compare only between sites with like neighbours, and to about 0.03 electron. A positive imbalance makes Vzz more positive, but uneven p orbitals, which aren't counted, often outweigh it.", "The remaining notes are on the crystal's structure and ground state.", "The magnetic order is undecided, since the lowest states are too close to rank with confidence.", "The gap depends on the order: in r²SCAN+U and on the same k-points, another state, with opposed spins and no net moment, has a gap that is 0.24 eV wider.", "The electrons with a U may settle in several states, and this is the lowest that a search found in this cell."]}, "run_times": {"this_property": ["r²SCAN+U single point with electric field gradients (34 atoms, 80 k-points, spin-polarised): 76 s on 16 vCPUs (AMD EPYC).", "r²SCAN+U single point (34 atoms, 80 k-points, spin-polarised): 1.9 min on 16 vCPUs (AMD EPYC).", "Together these used 50 vCPU-minutes."]}}